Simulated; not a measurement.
{"material": "amorphous Be₀.₇Hf₀.₃O₁.₃ on InGaAs₂", "family": "amorphous insulators on silicon, germanium and other cubic channels", "design": {"channel": "InGaAs2", "host": "Be", "guest": "Hf", "share": 0.3, "nitrogen": 0}, "what": "one periodic stack of amorphous Be₀.₇Hf₀.₃O₁.₃ and InGaAs₂(001), with two interfaces", "formula": "Be53Ga24Hf23In24As40O111", "method": "A stack is periodic, with two abrupt interfaces on InGaAs₂(001), and has no native oxide, interlayer, hydrogen or fixed charge. Both of the channel's faces end in Ga and In. The insulator has just enough extra anions to take the electrons of the faces' cut bonds. The channel is an unstrained, ordered cell of eight atoms, and not a random alloy. The insulator was melted and quenched between the faces by the learned potential PET-MAD, with every mass set to 25 u, under restraints that keep the channel whole, its back bonds free of anions, the anions apart and the film unpolarised. Then r²SCAN relaxed it for up to about eight steps at one k-point, with the channel's inner planes held, and lined up the two sides by the potentials at their atoms. The insulator's edges are medians over 6 cells of the glass alone, which PET-MAD quenched and r²SCAN relaxed. They are from PBE0 with 1/ε∞ of exact exchange, in one snapshot of PET-MAD's zero-point and 300 K vibrations. The channel's edges are HSE06's at r²SCAN's lattice, with the valence edge raised as spin–orbit coupling raises r²SCAN's. The code is our DFT code, but for the channel's lattice and spin–orbit shift and the glass's ε∞, which are VASP's.", "check_against_measurements": {"summary": "This method failed its check, against internal photoemission from one group on 12 channels and photoemission from seven groups on silicon. Between channels, a change in the insulator's conduction edge over the channel's valence edge was 0.68 eV off (root mean square), where 0.5 was allowed and predicting no change gives 0.70. A change of insulator was 0.69 eV off for electrons, against 0.64, and 0.87 for holes, against 0.92. Without silica, both were about twice as far off as predicting no change. Against internal photoemission, the conduction edges of insulators other than silica lay 0.5 eV too low on silicon, on average, and 0.5 eV too high on germanium. Barriers for holes were 0.7 eV too high on average, and Al₂O₃'s and HfO₂'s on silicon 0.9 to 2.3 eV too high. Nine of the alloy channels weren't compared, SiGe among them. The channel's gap, which the barrier for electrons subtracts, is unchecked, as are the density, the permittivity and the bonds.", "properties": {}}, "caveats": ["The potential feels no long-range field, and it sets where the ions near the interface end up, and so the interface's dipole. Melting eight pairs again in r²SCAN moved their mean barriers by up to 0.7 eV, and the standard errors leave that out.", "A stack has a gap if r²SCAN gives it over 0.3 eV at its one k-point. The others are averaged in, and the mean is unsound if they are the majority.", "By our own rule, a cell is partly crystallised if its cations' strongest Bragg peak is over half a perfect crystal's. Glassy ones have 0.15 to 0.4 of it, and some lie between.", "The hybrid's gaps of these glasses can miss those of real films by about 2 eV either way. Silica's is 9.9 eV against a measured 8.9 (Afanas'ev and Stesmans, 2000)."], "this_stack": {"electron_barrier_ev": 3.227, "hole_barrier_ev": 3.364, "r2scan_gap_at_one_k_point_ev": 1.506}, "mean_of_all_stacks": {"electron_barrier_ev": 3.339, "hole_barrier_ev": 3.252, "percent_with_a_gap": 100.0}, "partly_crystallised": false, "strongest_bragg_peak_of_the_cations": 0.125, "mean_atom_of_the_channel_faces": {"bonds_to_insulator_anions": 2.188, "bonds_to_insulator_cations": 0.25, "bonds_along_the_face": 0.0, "share_with_under_four_bonds": 0.062}, "largest_force_left_ev_angstrom": 0.044, "quench_ps": 15.0, "structure_from_learned_potential": {"lattice_angstrom": [[11.782, 0.0, 0.0], [0.0, 11.782, 0.0], [0.0, 0.0, 31.371]], "sites_fractional": [["Ga", 0.9522, 0.9662, 0.4542], ["In", 0.2637, 0.2449, 0.4636], ["Ga", 0.0476, 0.5195, 0.4769], ["In", 0.2715, 0.7793, 0.4789], ["Ga", 0.5123, 0.9855, 0.4604], ["In", 0.706, 0.2056, 0.4662], ["Ga", 0.5329, 0.5237, 0.4719], ["In", 0.7404, 0.7541, 0.4693], ["As", 0.1255, 0.3798, 0.4242], ["As", 0.3906, 0.1157, 0.4179], ["As", 0.1164, 0.8679, 0.4244], ["As", 0.3919, 0.6387, 0.4278], ["As", 0.6089, 0.3713, 0.422], ["As", 0.8834, 0.1374, 0.4221], ["As", 0.6188, 0.8623, 0.4138], ["As", 0.8978, 0.6243, 0.4307], ["Ga", 0.0048, 0.2563, 0.3752], ["In", 0.2449, 0.996, 0.3748], ["Ga", 0.9981, 0.7437, 0.3768], ["In", 0.259, 0.509, 0.3775], ["Ga", 0.4984, 0.2526, 0.3733], ["In", 0.7528, 0.003, 0.374], ["Ga", 0.496, 0.7453, 0.3728], ["In", 0.756, 0.5, 0.3796], ["As", 0.1151, 0.125, 0.3286], ["As", 0.385, 0.375, 0.3286], ["As", 0.1151, 0.625, 0.3286], ["As", 0.385, 0.875, 0.3286], ["As", 0.6151, 0.125, 0.3286], ["As", 0.885, 0.375, 0.3286], ["As", 0.6151, 0.625, 0.3286], ["As", 0.885, 0.875, 0.3286], ["Ga", 0.0, 0.0, 0.2817], ["In", 0.25, 0.25, 0.2817], ["Ga", 0.0, 0.5, 0.2817], ["In", 0.25, 0.75, 0.2817], ["Ga", 0.5, 0.0, 0.2817], ["In", 0.75, 0.25, 0.2817], ["Ga", 0.5, 0.5, 0.2817], ["In", 0.75, 0.75, 0.2817], ["As", 0.1151, 0.375, 0.2347], ["As", 0.385, 0.125, 0.2347], ["As", 0.1151, 0.875, 0.2347], ["As", 0.385, 0.625, 0.2347], ["As", 0.6151, 0.375, 0.2347], ["As", 0.885, 0.125, 0.2347], ["As", 0.6151, 0.875, 0.2347], ["As", 0.885, 0.625, 0.2347], ["Ga", 0.0, 0.25, 0.1878], ["In", 0.25, 0.0, 0.1878], ["Ga", 0.0, 0.75, 0.1878], ["In", 0.25, 0.5, 0.1878], ["Ga", 0.5, 0.25, 0.1878], ["In", 0.75, 0.0, 0.1878], ["Ga", 0.5, 0.75, 0.1878], ["In", 0.75, 0.5, 0.1878], ["As", 0.1151, 0.125, 0.1408], ["As", 0.385, 0.375, 0.1408], ["As", 0.1151, 0.625, 0.1408], ["As", 0.385, 0.875, 0.1408], ["As", 0.6151, 0.125, 0.1408], ["As", 0.885, 0.375, 0.1408], ["As", 0.6151, 0.625, 0.1408], ["As", 0.885, 0.875, 0.1408], ["Ga", 0.0035, 0.9995, 0.0931], ["In", 0.2517, 0.2509, 0.0937], ["Ga", 0.9972, 0.5021, 0.0967], ["In", 0.2518, 0.7531, 0.0905], ["Ga", 0.504, 0.9908, 0.0909], ["In", 0.7576, 0.2453, 0.0937], ["Ga", 0.4948, 0.5063, 0.0941], ["In", 0.7408, 0.7587, 0.0933], ["As", 0.1209, 0.3924, 0.051], ["As", 0.3775, 0.1125, 0.0466], ["As", 0.1204, 0.8891, 0.0431], ["As", 0.3967, 0.6346, 0.0415], ["As", 0.615, 0.3754, 0.0537], ["As", 0.8989, 0.1307, 0.043], ["As", 0.6294, 0.882, 0.0371], ["As", 0.8767, 0.623, 0.0518], ["Ga", 0.0364, 0.2509, 0.0031], ["In", 0.2399, 0.0321, 0.9856], ["Ga", 0.973, 0.7724, 0.0102], ["In", 0.2433, 0.5191, 0.9992], ["Ga", 0.516, 0.2293, 0.0115], ["In", 0.7721, 0.0211, 0.9875], ["Ga", 0.5438, 0.7293, 0.9883], ["In", 0.742, 0.4993, 0.004], ["O", 0.3277, 0.7449, 0.8052], ["Be", 0.4315, 0.3608, 0.6101], ["O", 0.3909, 0.0591, 0.8522], ["Be", 0.6033, 0.2189, 0.7075], ["O", 0.9769, 0.4368, 0.5207], ["Hf", 0.1105, 0.2457, 0.8352], ["O", 0.0073, 0.8535, 0.7017], ["Be", 0.8995, 0.307, 0.8068], ["O", 0.0266, 0.3444, 0.9539], ["O", 0.1838, 0.1883, 0.5222], ["Be", 0.5531, 0.7801, 0.8949], ["Hf", 0.4211, 0.3262, 0.7783], ["O", 0.5012, 0.7998, 0.9388], ["Be", 0.3843, 0.7421, 0.8501], ["Be", 0.0509, 0.7407, 0.8502], ["O", 0.5235, 0.6273, 0.7271], ["Hf", 0.6966, 0.4363, 0.8424], ["Hf", 0.9223, 0.4163, 0.9119], ["Be", 0.3288, 0.9931, 0.6721], ["O", 0.6388, 0.0505, 0.4874], ["O", 0.1747, 0.8139, 0.5324], ["Hf", 0.2411, 0.5994, 0.7841], ["O", 0.257, 0.6537, 0.5781], ["Hf", 0.125, 0.2215, 0.6768], ["O", 0.2676, 0.3809, 0.9588], ["O", 0.7414, 0.2312, 0.726], ["O", 0.1539, 0.4926, 0.7459], ["O", 0.4467, 0.0404, 0.6643], ["Be", 0.9007, 0.8943, 0.7938], ["O", 0.7738, 0.389, 0.6646], ["O", 0.6887, 0.8, 0.7242], ["O", 0.5945, 0.7919, 0.6095], ["Be", 0.9689, 0.9668, 0.7234], ["Hf", 0.0888, 0.9831, 0.8272], ["O", 0.8169, 0.8126, 0.658], ["O", 0.4728, 0.6905, 0.5585], ["Be", 0.4273, 0.1246, 0.8947], ["O", 0.8561, 0.1745, 0.8035], ["Be", 0.4678, 0.3285, 0.5318], ["Be", 0.8311, 0.1291, 0.5815], ["Hf", 0.1153, 0.9262, 0.6558], ["O", 0.1738, 0.3025, 0.8892], ["Be", 0.8695, 0.8576, 0.8691], ["Be", 0.2735, 0.3668, 0.864], ["O", 0.9918, 0.9706, 0.7729], ["Be", 0.0394, 0.432, 0.7554], ["O", 0.6418, 0.697, 0.8758], ["O", 0.2313, 0.5027, 0.8501], ["Be", 0.7162, 0.5075, 0.6813], ["O", 0.4686, 0.9463, 0.782], ["O", 0.9667, 0.8364, 0.8332], ["O", 0.1486, 0.1787, 0.9705], ["O", 0.6897, 0.6144, 0.6537], ["Be", 0.9955, 0.6808, 0.6078], ["Be", 0.7073, 0.2858, 0.6365], ["Be", 0.5006, 0.3454, 0.8765], ["O", 0.0285, 0.3356, 0.7896], ["O", 0.1318, 0.2064, 0.6131], ["O", 0.9398, 0.3088, 0.8632], ["O", 0.7813, 0.0195, 0.5553], ["Be", 0.223, 0.0926, 0.6093], ["O", 0.8346, 0.9083, 0.4832], ["O", 0.0956, 0.6434, 0.8205], ["O", 0.1202, 0.4056, 0.6692], ["O", 0.8745, 0.8644, 0.975], ["Hf", 0.3037, 0.5179, 0.549], ["Hf", 0.6606, 0.2622, 0.9337], ["O", 0.3895, 0.2405, 0.5113], ["Be", 0.1972, 0.759, 0.9239], ["Be", 0.1658, 0.3005, 0.9411], ["O", 0.1698, 0.4225, 0.5589], ["Be", 0.7618, 0.6587, 0.8868], ["O", 0.1868, 0.1086, 0.8054], ["Be", 0.5647, 0.52, 0.936], ["Hf", 0.4904, 0.1481, 0.6154], ["O", 0.9494, 0.2687, 0.6811], ["O", 0.6346, 0.6022, 0.9661], ["O", 0.3946, 0.681, 0.6463], ["O", 0.721, 0.3291, 0.5091], ["O", 0.7591, 0.2504, 0.5952], ["O", 0.2005, 0.6234, 0.9446], ["Hf", 0.4941, 0.8734, 0.5569], ["Be", 0.8919, 0.0645, 0.6708], ["Hf", 0.3371, 0.5706, 0.899], ["O", 0.9328, 0.4622, 0.7281], ["Be", 0.1103, 0.5545, 0.8566], ["O", 0.0282, 0.1073, 0.8629], ["Be", 0.0639, 0.6385, 0.9272], ["Be", 0.2182, 0.4286, 0.7051], ["Be", 0.5567, 0.0073, 0.6879], ["O", 0.3462, 0.8543, 0.5867], ["Hf", 0.0727, 0.273, 0.5596], ["Hf", 0.588, 0.7505, 0.6733], ["O", 0.3048, 0.7401, 0.8914], ["O", 0.5679, 0.0086, 0.5864], ["O", 0.3363, 0.1182, 0.5832], ["Hf", 0.3359, 0.919, 0.9004], ["O", 0.7165, 0.5163, 0.7302], ["Be", 0.6026, 0.2067, 0.8422], ["O", 0.4966, 0.3091, 0.7221], ["O", 0.6412, 0.6187, 0.4973], ["O", 0.9728, 0.6759, 0.9615], ["O", 0.7823, 0.3843, 0.9519], ["O", 0.3673, 0.0653, 0.9321], ["O", 0.0357, 0.5321, 0.8956], ["O", 0.8437, 0.0499, 0.6267], ["Be", 0.147, 0.6855, 0.5472], ["O", 0.8423, 0.7567, 0.8975], ["O", 0.5051, 0.2975, 0.577], ["O", 0.6358, 0.1539, 0.9839], ["Hf", 0.4511, 0.782, 0.7625], ["O", 0.6167, 0.1124, 0.8071], ["O", 0.2135, 0.9179, 0.857], ["O", 0.7959, 0.1427, 0.9314], ["Be", 0.826, 0.2906, 0.6973], ["O", 0.5976, 0.4251, 0.9], ["O", 0.7921, 0.7378, 0.5862], ["Be", 0.5789, 0.6562, 0.8335], ["O", 0.8112, 0.4022, 0.7965], ["O", 0.8334, 0.0028, 0.7114], ["O", 0.2564, 0.2956, 0.7133], ["O", 0.032, 0.7954, 0.6268], ["O", 0.6496, 0.9337, 0.666], ["O", 0.2302, 0.8785, 0.9477], ["O", 0.924, 0.2066, 0.5518], ["Hf", 0.6517, 0.6577, 0.5628], ["O", 0.4703, 0.8555, 0.8615], ["O", 0.9226, 0.6149, 0.6444], ["Be", 0.4612, 0.96, 0.83], ["O", 0.5927, 0.754, 0.7964], ["Hf", 0.7344, 0.9154, 0.604], ["O", 0.7744, 0.9124, 0.7863], ["O", 0.3751, 0.4954, 0.7717], ["Hf", 0.8537, 0.1375, 0.871], ["Be", 0.3694, 0.5494, 0.6464], ["Be", 0.3669, 0.7195, 0.5955], ["Be", 0.8024, 0.6828, 0.6345], ["Be", 0.6198, 0.5715, 0.7554], ["O", 0.7225, 0.5073, 0.572], ["Be", 0.7324, 0.9666, 0.5141], ["O", 0.1772, 0.5991, 0.5014], ["O", 0.5417, 0.3323, 0.8253], ["O", 0.4449, 0.455, 0.5148], ["O", 0.386, 0.481, 0.6043], ["Be", 0.3422, 0.7627, 0.6848], ["O", 0.2834, 0.2909, 0.8213], ["O", 0.8305, 0.9778, 0.8684], ["Hf", 0.815, 0.3724, 0.5557], ["O", 0.2304, 0.0791, 0.6627], ["O", 0.4184, 0.9055, 0.4984], ["O", 0.4061, 0.1566, 0.7776], ["O", 0.6584, 0.8403, 0.529], ["O", 0.5876, 0.0823, 0.7282], ["O", 0.2652, 0.8729, 0.6764], ["Be", 0.9465, 0.7891, 0.6661], ["O", 0.9713, 0.4078, 0.5974], ["Be", 0.819, 0.4643, 0.7528], ["O", 0.3833, 0.3879, 0.8895], ["Be", 0.0373, 0.4939, 0.5636], ["Be", 0.32, 0.1349, 0.8138], ["O", 0.0842, 0.746, 0.8969], ["O", 0.5288, 0.2058, 0.8881], ["O", 0.3478, 0.4805, 0.6885], ["O", 0.6145, 0.213, 0.6566], ["O", 0.1596, 0.9776, 0.5958], ["Be", 0.3999, 0.5628, 0.7254], ["O", 0.8008, 0.5298, 0.8796], ["O", 0.3963, 0.2801, 0.6448], ["O", 0.0403, 0.6248, 0.5682], ["Be", 0.7566, 0.8917, 0.6949], ["Be", 0.3086, 0.1746, 0.5413], ["O", 0.4993, 0.3123, 0.9616], ["Be", 0.6887, 0.8196, 0.7724], ["O", 0.719, 0.2594, 0.8658], ["O", 0.624, 0.5491, 0.8054], ["Be", 0.8948, 0.7698, 0.9412], ["Be", 0.3827, 0.3258, 0.6902], ["O", 0.4364, 0.5244, 0.9465], ["O", 0.4512, 0.6257, 0.8559], ["O", 0.0244, 0.0625, 0.6856], ["Hf", 0.7484, 0.0894, 0.7649], ["O", 0.3143, 0.679, 0.7293], ["Be", 0.2237, 0.8854, 0.5702], ["Be", 0.5107, 0.0749, 0.7711], ["O", 0.4577, 0.8331, 0.7019], ["Hf", 0.9592, 0.4463, 0.6607], ["Be", 0.3952, 0.3843, 0.9442]]}, "structure_after_r2scan": {"lattice_angstrom": [[11.782, 0.0, 0.0], [0.0, 11.782, 0.0], [0.0, 0.0, 31.371]], "sites_fractional": [["Ga", 0.9502, 0.9641, 0.4564], ["In", 0.2601, 0.2409, 0.4644], ["Ga", 0.044, 0.5151, 0.4779], ["In", 0.2665, 0.7752, 0.4792], ["Ga", 0.5098, 0.9823, 0.4615], ["In", 0.7033, 0.2012, 0.4667], ["Ga", 0.532, 0.5186, 0.4729], ["In", 0.7375, 0.7512, 0.4705], ["As", 0.1233, 0.3772, 0.4248], ["As", 0.3899, 0.1141, 0.4186], ["As", 0.1131, 0.8659, 0.4251], ["As", 0.3919, 0.6373, 0.4289], ["As", 0.6079, 0.3684, 0.4223], ["As", 0.8834, 0.1355, 0.4232], ["As", 0.618, 0.8607, 0.4145], ["As", 0.8962, 0.6238, 0.4314], ["Ga", 0.004, 0.2546, 0.3754], ["In", 0.2433, 0.994, 0.3754], ["Ga", 0.9965, 0.7428, 0.3768], ["In", 0.2586, 0.5077, 0.3785], ["Ga", 0.4968, 0.2508, 0.3736], ["In", 0.7524, 0.0021, 0.3748], ["Ga", 0.4948, 0.7444, 0.3732], ["In", 0.755, 0.499, 0.3802], ["As", 0.1151, 0.125, 0.3286], ["As", 0.385, 0.375, 0.3286], ["As", 0.1151, 0.625, 0.3286], ["As", 0.385, 0.875, 0.3286], ["As", 0.6151, 0.125, 0.3286], ["As", 0.885, 0.375, 0.3286], ["As", 0.6151, 0.625, 0.3286], ["As", 0.885, 0.875, 0.3286], ["Ga", 0.0, 0.0, 0.2817], ["In", 0.25, 0.25, 0.2817], ["Ga", 0.0, 0.5, 0.2817], ["In", 0.25, 0.75, 0.2817], ["Ga", 0.5, 0.0, 0.2817], ["In", 0.75, 0.25, 0.2817], ["Ga", 0.5, 0.5, 0.2817], ["In", 0.75, 0.75, 0.2817], ["As", 0.1151, 0.375, 0.2347], ["As", 0.385, 0.125, 0.2347], ["As", 0.1151, 0.875, 0.2347], ["As", 0.385, 0.625, 0.2347], ["As", 0.6151, 0.375, 0.2347], ["As", 0.885, 0.125, 0.2347], ["As", 0.6151, 0.875, 0.2347], ["As", 0.885, 0.625, 0.2347], ["Ga", 0.0, 0.25, 0.1878], ["In", 0.25, 0.0, 0.1878], ["Ga", 0.0, 0.75, 0.1878], ["In", 0.25, 0.5, 0.1878], ["Ga", 0.5, 0.25, 0.1878], ["In", 0.75, 0.0, 0.1878], ["Ga", 0.5, 0.75, 0.1878], ["In", 0.75, 0.5, 0.1878], ["As", 0.1151, 0.125, 0.1408], ["As", 0.385, 0.375, 0.1408], ["As", 0.1151, 0.625, 0.1408], ["As", 0.385, 0.875, 0.1408], ["As", 0.6151, 0.125, 0.1408], ["As", 0.885, 0.375, 0.1408], ["As", 0.6151, 0.625, 0.1408], ["As", 0.885, 0.875, 0.1408], ["Ga", 0.0024, 0.9995, 0.093], ["In", 0.2506, 0.2513, 0.0939], ["Ga", 0.9964, 0.502, 0.097], ["In", 0.2511, 0.7535, 0.0903], ["Ga", 0.5026, 0.9914, 0.0907], ["In", 0.7562, 0.2462, 0.0938], ["Ga", 0.4944, 0.5064, 0.0941], ["In", 0.7388, 0.7602, 0.0931], ["As", 0.1163, 0.3893, 0.0511], ["As", 0.3729, 0.1105, 0.0471], ["As", 0.1168, 0.8863, 0.0431], ["As", 0.3929, 0.6319, 0.0413], ["As", 0.612, 0.3745, 0.0536], ["As", 0.8948, 0.128, 0.0437], ["As", 0.6239, 0.8799, 0.0363], ["As", 0.8724, 0.6196, 0.0525], ["Ga", 0.0306, 0.2475, 0.0035], ["In", 0.2342, 0.0279, 0.9865], ["Ga", 0.9678, 0.7678, 0.0107], ["In", 0.2384, 0.5148, 0.9995], ["Ga", 0.5114, 0.2273, 0.0125], ["In", 0.7677, 0.0182, 0.9882], ["Ga", 0.5354, 0.725, 0.9878], ["In", 0.7377, 0.4985, 0.0037], ["O", 0.3199, 0.7405, 0.8052], ["Be", 0.4241, 0.3539, 0.6108], ["O", 0.3869, 0.0537, 0.8534], ["Be", 0.5991, 0.2144, 0.7081], ["O", 0.9709, 0.4322, 0.5211], ["Hf", 0.1039, 0.2366, 0.8363], ["O", 0.0042, 0.8463, 0.7029], ["Be", 0.8943, 0.2997, 0.808], ["O", 0.021, 0.3412, 0.9546], ["O", 0.1799, 0.1804, 0.5226], ["Be", 0.5468, 0.7758, 0.8945], ["Hf", 0.4117, 0.3196, 0.7783], ["O", 0.4947, 0.8008, 0.9385], ["Be", 0.376, 0.7366, 0.8502], ["Be", 0.0407, 0.7348, 0.8524], ["O", 0.5169, 0.6203, 0.7285], ["Hf", 0.6892, 0.4293, 0.8428], ["Hf", 0.9162, 0.4102, 0.9121], ["Be", 0.3253, 0.9856, 0.6721], ["O", 0.6355, 0.0471, 0.489], ["O", 0.1706, 0.8078, 0.5333], ["Hf", 0.2324, 0.5948, 0.784], ["O", 0.2541, 0.6472, 0.5782], ["Hf", 0.1216, 0.2143, 0.6774], ["O", 0.2625, 0.3747, 0.9598], ["O", 0.7373, 0.2265, 0.7269], ["O", 0.1461, 0.4855, 0.7465], ["O", 0.4431, 0.034, 0.6648], ["Be", 0.8964, 0.89, 0.7955], ["O", 0.7697, 0.3833, 0.6653], ["O", 0.6822, 0.7958, 0.7253], ["O", 0.592, 0.7862, 0.6104], ["Be", 0.9652, 0.9591, 0.7249], ["Hf", 0.0877, 0.9742, 0.829], ["O", 0.8133, 0.8056, 0.6598], ["O", 0.4704, 0.6845, 0.5596], ["Be", 0.4216, 0.1191, 0.8958], ["O", 0.8498, 0.1678, 0.8043], ["Be", 0.4654, 0.3237, 0.5324], ["Be", 0.8276, 0.1239, 0.5823], ["Hf", 0.1108, 0.9201, 0.6565], ["O", 0.1677, 0.2939, 0.8903], ["Be", 0.857, 0.8521, 0.8703], ["Be", 0.2663, 0.3589, 0.8646], ["O", 0.9895, 0.9628, 0.7741], ["Be", 0.0325, 0.423, 0.7559], ["O", 0.6328, 0.689, 0.8767], ["O", 0.2223, 0.4941, 0.8501], ["Be", 0.7119, 0.5009, 0.6823], ["O", 0.463, 0.9407, 0.7827], ["O", 0.9577, 0.8323, 0.8357], ["O", 0.1422, 0.1741, 0.9713], ["O", 0.6858, 0.6089, 0.6554], ["Be", 0.9887, 0.6751, 0.6078], ["Be", 0.7033, 0.281, 0.6372], ["Be", 0.4933, 0.3391, 0.8769], ["O", 0.0229, 0.327, 0.7904], ["O", 0.128, 0.1995, 0.6138], ["O", 0.9348, 0.301, 0.8641], ["O", 0.7776, 0.015, 0.5562], ["Be", 0.2184, 0.0865, 0.6101], ["O", 0.8313, 0.9051, 0.4841], ["O", 0.0879, 0.6399, 0.8219], ["O", 0.1162, 0.3981, 0.6702], ["O", 0.8716, 0.8601, 0.9754], ["Hf", 0.2988, 0.5111, 0.5487], ["Hf", 0.6543, 0.2585, 0.9344], ["O", 0.3842, 0.2369, 0.5127], ["Be", 0.1916, 0.7537, 0.9242], ["Be", 0.1605, 0.2953, 0.9419], ["O", 0.1649, 0.4152, 0.5584], ["Be", 0.753, 0.6512, 0.8878], ["O", 0.183, 0.0997, 0.807], ["Be", 0.5579, 0.5166, 0.9357], ["Hf", 0.4869, 0.1425, 0.6157], ["O", 0.9454, 0.2608, 0.6815], ["O", 0.6278, 0.5994, 0.9658], ["O", 0.3898, 0.6738, 0.6468], ["O", 0.7137, 0.3237, 0.5104], ["O", 0.7565, 0.2452, 0.5962], ["O", 0.1934, 0.616, 0.9447], ["Hf", 0.4902, 0.8672, 0.5575], ["Be", 0.8882, 0.059, 0.672], ["Hf", 0.3289, 0.5638, 0.8986], ["O", 0.9254, 0.4516, 0.7287], ["Be", 0.1019, 0.5464, 0.8562], ["O", 0.0199, 0.0968, 0.8635], ["Be", 0.0565, 0.6327, 0.9279], ["Be", 0.2132, 0.4218, 0.7061], ["Be", 0.5536, 0.0028, 0.6884], ["O", 0.3423, 0.8476, 0.5874], ["Hf", 0.0692, 0.2652, 0.5601], ["Hf", 0.5831, 0.7453, 0.6739], ["O", 0.2986, 0.7333, 0.892], ["O", 0.5644, 0.0022, 0.5872], ["O", 0.3318, 0.1124, 0.5841], ["Hf", 0.3371, 0.9107, 0.9039], ["O", 0.71, 0.5079, 0.7313], ["Be", 0.5955, 0.2015, 0.8429], ["O", 0.4926, 0.3028, 0.723], ["O", 0.6398, 0.6141, 0.4984], ["O", 0.9649, 0.6682, 0.9624], ["O", 0.7767, 0.3807, 0.9525], ["O", 0.3641, 0.0602, 0.934], ["O", 0.0277, 0.5274, 0.8957], ["O", 0.8409, 0.0444, 0.6279], ["Be", 0.1442, 0.6787, 0.5478], ["O", 0.8329, 0.75, 0.8987], ["O", 0.5002, 0.2928, 0.578], ["O", 0.6312, 0.1517, 0.9852], ["Hf", 0.4455, 0.7761, 0.7632], ["O", 0.6117, 0.1071, 0.808], ["O", 0.2105, 0.9147, 0.8612], ["O", 0.7909, 0.1394, 0.9326], ["Be", 0.823, 0.2856, 0.6982], ["O", 0.59, 0.4202, 0.9004], ["O", 0.7893, 0.7313, 0.5878], ["Be", 0.5707, 0.6492, 0.8339], ["O", 0.8065, 0.3956, 0.7978], ["O", 0.83, 0.996, 0.7125], ["O", 0.2543, 0.2903, 0.7153], ["O", 0.027, 0.7888, 0.6276], ["O", 0.6461, 0.9285, 0.6668], ["O", 0.2289, 0.8688, 0.9499], ["O", 0.9201, 0.2007, 0.5522], ["Hf", 0.6489, 0.6519, 0.5638], ["O", 0.4644, 0.848, 0.8613], ["O", 0.9181, 0.608, 0.6452], ["Be", 0.4536, 0.9539, 0.8307], ["O", 0.5869, 0.7479, 0.7972], ["Hf", 0.7314, 0.9103, 0.6045], ["O", 0.77, 0.9063, 0.7875], ["O", 0.3665, 0.4902, 0.7726], ["Hf", 0.8458, 0.1293, 0.8717], ["Be", 0.3633, 0.5425, 0.647], ["Be", 0.3636, 0.7126, 0.5957], ["Be", 0.7979, 0.6769, 0.6361], ["Be", 0.613, 0.5635, 0.7561], ["O", 0.7198, 0.5014, 0.5733], ["Be", 0.7288, 0.963, 0.5148], ["O", 0.1741, 0.5932, 0.5024], ["O", 0.5336, 0.3259, 0.8258], ["O", 0.4419, 0.4502, 0.5152], ["O", 0.3778, 0.4737, 0.605], ["Be", 0.3374, 0.7557, 0.6851], ["O", 0.2775, 0.2826, 0.8226], ["O", 0.8142, 0.9712, 0.8705], ["Hf", 0.811, 0.3671, 0.5559], ["O", 0.2269, 0.0723, 0.6635], ["O", 0.4163, 0.901, 0.4993], ["O", 0.4006, 0.1501, 0.7787], ["O", 0.6561, 0.8354, 0.5302], ["O", 0.583, 0.0768, 0.729], ["O", 0.2604, 0.8657, 0.6767], ["Be", 0.9431, 0.7833, 0.6672], ["O", 0.9689, 0.4004, 0.5979], ["Be", 0.8124, 0.455, 0.7537], ["O", 0.376, 0.3819, 0.8903], ["Be", 0.0333, 0.4864, 0.5637], ["Be", 0.3154, 0.1291, 0.8152], ["O", 0.0764, 0.7426, 0.8988], ["O", 0.5224, 0.201, 0.8891], ["O", 0.3425, 0.4745, 0.6893], ["O", 0.6106, 0.2078, 0.6573], ["O", 0.156, 0.9712, 0.5965], ["Be", 0.3927, 0.5571, 0.7263], ["O", 0.7927, 0.5234, 0.8803], ["O", 0.391, 0.2735, 0.6459], ["O", 0.0367, 0.6177, 0.5689], ["Be", 0.7524, 0.8857, 0.6957], ["Be", 0.3042, 0.1682, 0.5419], ["O", 0.4942, 0.3103, 0.9626], ["Be", 0.6834, 0.8141, 0.7736], ["O", 0.7127, 0.2536, 0.8666], ["O", 0.6169, 0.5425, 0.8061], ["Be", 0.8887, 0.7635, 0.9419], ["Be", 0.3786, 0.3197, 0.6911], ["O", 0.4295, 0.522, 0.9462], ["O", 0.4424, 0.6195, 0.8553], ["O", 0.0209, 0.0561, 0.687], ["Hf", 0.7425, 0.0838, 0.7655], ["O", 0.3073, 0.6724, 0.7294], ["Be", 0.2203, 0.8795, 0.5706], ["Be", 0.5055, 0.0692, 0.7719], ["O", 0.4517, 0.8261, 0.7025], ["Hf", 0.9554, 0.4393, 0.6607], ["Be", 0.389, 0.3795, 0.9445]]}, "definitions": "The barrier for holes is the channel's valence edge less the insulator's, and that for electrons is the insulator's conduction edge less the channel's. By our own rule, the glass's valence edge passes over one filled level for every 20 anions, which in oxides usually puts it 0.2 to 0.7 eV under the highest, and with nitrogen can put it further. Its conduction edge passes over up to as many empty levels that are spread over fewer than ten atoms.", "run_times": ["r²SCAN and HSE06 on the channel's crystal in our DFT code (8 atoms): 279 s on 16 vCPUs (AMD EPYC).", "melt, quench and vibrations of the glass with PET-MAD, 6 runs (124 atoms): 1,548 to 3,564 s each on 4 vCPUs (AMD EPYC, Intel Xeon).", "r²SCAN relaxation of the glass in our DFT code, 6 runs (124 atoms): 141 to 421 s each on 16 vCPUs (AMD EPYC, Intel Xeon).", "levels of the glass in our DFT code, once with HSE06 and twice with dielectric-dependent PBE0, 6 runs (124 atoms): 295 to 444 s each on 16 vCPUs (AMD EPYC).", "melt and quench of the insulator on the channel with PET-MAD, 10 runs (275 atoms): 703 to 1,201 s each on 16 vCPUs (AMD EPYC, Intel Xeon).", "r²SCAN relaxation of the stack in our DFT code, 10 runs (275 atoms): 259 to 824 s each on 16 vCPUs (AMD EPYC, Intel Xeon)."]}